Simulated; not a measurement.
{"material": "amorphous SiO₂/largely crystalline HfO₂ with an oxide layer of 50% Tc and 50% Y, at 3.6×10¹⁴ cations/cm²", "family": "thinner and thicker dipole layers between amorphous silica and largely crystalline hafnia", "design": {"dopant": "Tc", "codopant": "Y", "share": 50, "cations": 4}, "added_cations_1e14_per_cm2": {"Tc": 1.81, "Y": 1.81}, "method": "Learned potentials made this structure. NEP89 quenched the two films, and PET-MAD relaxed them, and then, with every mass set to 25 u, melted the middle of the stack at 5000 K, held it at 3200 K for 4.5 ps, cooled it to 1400 K in 9 ps and then to 100 K, and relaxed it. r²SCAN at 500 eV (PAW, Γ point, dipole correction) then relaxed it for up to 12 steps, towards 0.12 eV/Å. Atoms tagged 0 stayed where the potentials put them, and those tagged 2 moved as one body. The undoped stacks' and crystalline oxides' values were calculated beforehand in the DFT code, with the same PAW files. A threshold shift is the vacuum step of a blank, which is the same stack with a layer of HfO₂, less this stack's. In trials with Tc alone, at eight cations a cell, no chain of bonds joined the silica to the hafnia in 8 of 11 cells. The shift of such a cell is that of two separate faces with the oxide between them, and not of a bonded gate stack. The blank's layer has as many cations as this one. What HSE06 adds to the blank is taken from a blank with eight. No cell was tested for whether bonds still join the silica to the hafnia.", "check_against_measurements": "At this dose the method failed its check. With La, Al and Y, mean shifts from the blank were 0.165 V off, where predicting no shift gives 0.166, though the three came out in the measured order. From the stack with no layer, which wasn't the check's zero, they were 0.05 V off. The measured values were interpolated or scaled from other doses, and the other elements and quantities are unchecked at this one. No measured shift was compared for Tc. Measured with Y alone, in other stacks: −0.14 V for 0.1 nm of its oxide, and −0.22 V for 0.7 nm (Zheng et al., IEEE Transactions on Electron Devices, 2022).", "limits": "There is no silicon channel, gate metal or fixed charge, and the layer was put at the interface by hand. The potentials have no explicit long-range electrostatics. PET-MAD's energies favour large dipoles more than r²SCAN's do, so it probably exaggerates differences between layers. The slab's free faces can set its gap. The melt's height is fixed by an assumed volume for each oxide, which the added thickness mostly repeats.", "note": "This is one small glass. Its step scatters from glass to glass by 0.6 to 1.2 V, depending on the layer, so only the mean of many is a prediction. A state's shares are as the DFT code divides it among the atoms, and another division would give other shares.", "zero_of_the_shifts": "The blank only adds HfO₂ to HfO₂, which should shift nothing, yet its vacuum step lies 0.21 ± 0.05 V from that of the stack with no layer, for an unknown cause. So the zero of these shifts is unsure by about that much, and those from the blank were mostly more negative than the measured ones.", "threshold_shift_of_all_cells_V": {"mean": -0.266, "standard_error": 0.083, "cells": 114, "mean_from_the_stack_with_no_layer": -0.044}, "r2SCAN": {"vacuum_step_hafnia_less_silica_eV": -1.17, "slab_gap_eV": 0.897, "highest_filled_state_shares": {"O": 0.96, "Si": 0.0, "Hf": 0.04, "Y": 0.0, "Tc": 0.0}, "lowest_empty_state_shares": {"O": 0.51, "Si": 0.0, "Hf": 0.01, "Y": 0.0, "Tc": 0.48}, "threshold_shift_V": -0.017, "largest_force_left_eV_per_angstrom": 0.075, "dopants": {"Tc": {"effective_coordination_number": 3.9, "oxygen_bond_angstrom": 1.732, "share_of_its_oxygens_on_Si": 0.22, "share_of_its_oxygens_on_Hf": 0.44}, "Y": {"effective_coordination_number": 4.62, "oxygen_bond_angstrom": 2.232, "share_of_its_oxygens_on_Si": 0.82, "share_of_its_oxygens_on_Hf": 0.55}}, "Si_O_Si_bridges": 41, "oxygens_on_one_Si": 14, "O_O_bonds": 0}, "structure_from_the_learned_potentials": {"cell_angstrom": [10.5, 10.5, 29.0], "elements": "O O O O O O Si O O O O O Si Si O O Si O O Si O O Si Si O O O Si O Si Si O O O O O Si O O O Si O O Si Si Si O Si Si Si Si Si O O Si Si O O O O O Si O O Si O O O O O O O Hf O Hf Hf O Hf Hf Hf O Hf O O O O O O O Hf Hf O Hf Hf O O O O Hf O O O Hf O O O O Hf O O O O O Hf O O O Hf Hf Hf O Hf O O O Hf Hf O O O O O O O O O O Hf Hf O O O Hf O O O Y Y O O O Tc O O O Tc O O", "tags": "11011101000011110100001111110101011001101010001011111001111110011000000121112121222212212121211121221121211211122111211112222122112212222121112211111111111111", "positions_angstrom": [[9.895, 6.443, 12.548], [2.93, 10.056, 13.247], [5.738, 10.232, 6.428], [6.925, 7.094, 13.56], [1.78, 5.317, 12.173], [4.198, 0.355, 10.95], [6.43, 6.566, 7.656], [1.544, 7.975, 12.023], [1.25, 0.537, 7.541], [0.655, 1.933, 5.42], [3.642, 8.702, 6.866], [6.142, 5.999, 9.178], [5.147, 2.782, 12.551], [4.981, 6.569, 10.129], [10.063, 1.321, 9.202], [5.27, 9.223, 12.939], [0.728, 7.141, 8.057], [2.237, 1.742, 9.616], [9.621, 7.134, 5.51], [8.644, 1.46, 8.395], [10.139, 5.967, 7.814], [3.02, 0.403, 5.748], [3.406, 5.205, 12.202], [10.01, 0.227, 14.827], [8.319, 1.041, 11.496], [8.354, 3.721, 11.847], [10.149, 9.542, 10.975], [0.958, 6.608, 12.725], [0.461, 9.756, 5.315], [6.468, 8.188, 12.436], [0.999, 1.764, 8.577], [4.102, 5.384, 10.747], [2.16, 6.698, 7.404], [0.816, 7.456, 9.637], [6.088, 2.63, 11.277], [4.944, 6.432, 6.942], [1.363, 0.512, 5.924], [7.819, 2.468, 9.378], [9.474, 10.16, 13.429], [7.773, 0.113, 8.169], [3.174, 0.38, 9.695], [8.379, 9.39, 5.998], [9.433, 9.016, 19.21], [7.14, 9.61, 7.056], [4.124, 10.233, 6.805], [3.674, 7.267, 7.577], [4.891, 1.353, 13.234], [10.28, 2.947, 6.405], [1.011, 8.709, 10.654], [8.926, 10.095, 11.909], [1.314, 9.292, 16.741], [7.722, 2.503, 11.016], [9.142, 3.138, 16.46], [0.056, 8.493, 7.461], [9.87, 8.713, 6.009], [4.267, 0.006, 12.553], [0.538, 7.89, 17.253], [1.014, 0.052, 17.738], [3.782, 3.629, 12.513], [7.714, 9.025, 11.849], [1.298, 3.03, 16.421], [9.252, 5.818, 6.458], [8.962, 2.128, 6.943], [5.752, 7.459, 11.197], [10.471, 3.068, 15.485], [9.746, 4.379, 5.814], [3.961, 7.389, 9.172], [6.796, 8.162, 7.719], [7.65, 5.815, 6.863], [4.055, 0.388, 8.299], [0.745, 3.134, 7.721], [2.135, 9.658, 9.968], [5.194, 6.652, 22.155], [2.251, 3.823, 19.037], [3.704, 10.412, 19.688], [6.675, 5.652, 19.372], [5.194, 2.768, 23.628], [7.313, 9.886, 19.061], [3.444, 4.064, 23.258], [7.013, 7.514, 15.835], [1.694, 2.768, 23.63], [6.946, 9.315, 23.256], [10.444, 0.285, 21.87], [6.944, 2.814, 21.674], [7.092, 1.612, 14.968], [5.197, 8.02, 23.626], [5.194, 10.46, 23.68], [6.468, 6.665, 17.739], [3.442, 2.813, 21.673], [0.152, 6.28, 15.857], [3.444, 9.314, 23.256], [7.467, 3.774, 18.778], [6.942, 4.064, 23.258], [1.925, 2.187, 18.114], [7.06, 0.998, 17.85], [10.449, 2.188, 18.788], [3.444, 0.286, 21.866], [5.416, 1.134, 20.099], [8.692, 6.65, 22.156], [10.448, 8.065, 21.669], [10.219, 5.516, 17.824], [8.577, 0.826, 20.024], [10.445, 9.312, 23.257], [2.817, 8.826, 16.343], [3.446, 5.537, 21.869], [8.919, 6.814, 15.401], [3.806, 1.413, 18.229], [1.694, 6.65, 22.154], [0.721, 9.739, 15.29], [10.34, 4.525, 14.754], [8.634, 6.334, 19.898], [8.695, 8.019, 23.627], [8.694, 10.461, 23.685], [5.702, 2.418, 18.633], [7.399, 9.013, 17.255], [10.455, 1.78, 14.53], [10.445, 2.812, 21.676], [10.408, 0.26, 19.559], [10.358, 7.157, 19.182], [3.316, 5.394, 19.533], [1.573, 6.532, 20.003], [5.196, 1.401, 22.155], [3.446, 8.063, 21.671], [1.694, 5.21, 23.681], [5.194, 5.21, 23.682], [9.356, 3.721, 18.262], [1.694, 1.4, 22.157], [8.696, 2.769, 23.631], [3.96, 4.866, 15.363], [5.038, 7.779, 15.739], [8.691, 5.21, 23.684], [6.943, 5.536, 21.868], [3.438, 6.287, 17.826], [6.948, 8.065, 21.67], [1.694, 8.018, 23.625], [6.947, 0.288, 21.868], [1.695, 10.459, 23.683], [4.298, 8.02, 17.651], [10.443, 4.064, 23.26], [5.054, 4.203, 19.251], [5.054, 6.577, 20.078], [2.866, 8.914, 18.848], [8.696, 1.401, 22.159], [10.442, 5.536, 21.87], [5.381, 9.27, 19.04], [6.038, 3.686, 13.677], [3.364, 8.166, 14.2], [8.405, 5.26, 13.338], [5.333, 0.036, 16.24], [1.35, 6.894, 14.346], [6.785, 5.29, 15.577], [6.999, 0.219, 15.901], [1.83, 0.922, 20.038], [7.192, 9.375, 14.792], [8.988, 0.251, 16.082], [5.467, 4.178, 15.342], [5.444, 2.963, 16.583], [3.947, 6.333, 13.188]]}, "structure_after_r2SCAN": {"cell_angstrom": [10.5, 10.5, 29.0], "elements": "O O O O O O Si O O O O O Si Si O O Si O O Si O O Si Si O O O Si O Si Si O O O O O Si O O O Si O O Si Si Si O Si Si Si Si Si O O Si Si O O O O O Si O O Si O O O O O O O Hf O Hf Hf O Hf Hf Hf O Hf O O O O O O O Hf Hf O Hf Hf O O O O Hf O O O Hf O O O O Hf O O O O O Hf O O O Hf Hf Hf O Hf O O O Hf Hf O O O O O O O O O O Hf Hf O O O Hf O O O Y Y O O O Tc O O O Tc O O", "tags": "11011101000011110100001111110101011001101010001011111001111110011000000121112121222212212121211121221121211211122111211112222122112212222121112211111111111111", "positions_angstrom": [[9.906, 6.462, 12.477], [2.932, 9.964, 13.246], [5.738, 10.232, 6.428], [6.934, 7.056, 13.525], [1.774, 5.3, 12.135], [4.182, 0.332, 10.951], [6.43, 6.566, 7.656], [1.576, 7.956, 11.996], [1.25, 0.537, 7.541], [0.655, 1.933, 5.42], [3.642, 8.702, 6.866], [6.142, 5.999, 9.178], [5.075, 2.697, 12.497], [4.971, 6.556, 10.118], [10.063, 1.321, 9.2], [5.294, 9.202, 12.929], [0.728, 7.141, 8.057], [2.236, 1.733, 9.62], [9.621, 7.134, 5.51], [8.644, 1.46, 8.395], [10.139, 5.967, 7.814], [3.02, 0.403, 5.748], [3.391, 5.144, 12.167], [10.047, 0.187, 14.77], [8.319, 1.002, 11.494], [8.332, 3.679, 11.859], [10.158, 9.517, 10.944], [0.967, 6.6, 12.688], [0.461, 9.756, 5.315], [6.478, 8.167, 12.416], [0.999, 1.764, 8.577], [4.098, 5.362, 10.727], [2.16, 6.698, 7.404], [0.823, 7.435, 9.636], [6.082, 2.567, 11.281], [4.944, 6.432, 6.942], [1.363, 0.512, 5.924], [7.817, 2.46, 9.387], [9.494, 10.089, 13.394], [7.773, 0.113, 8.169], [3.168, 0.372, 9.684], [8.379, 9.39, 5.998], [9.446, 8.967, 19.132], [7.14, 9.61, 7.056], [4.124, 10.233, 6.805], [3.674, 7.267, 7.577], [4.833, 1.302, 13.231], [10.28, 2.947, 6.405], [1.024, 8.694, 10.635], [8.936, 10.052, 11.882], [1.328, 9.219, 16.684], [7.72, 2.457, 11.02], [9.144, 3.122, 16.327], [0.056, 8.493, 7.461], [9.87, 8.713, 6.009], [4.25, -0.059, 12.543], [0.533, 7.825, 17.178], [1.049, -0.033, 17.692], [3.719, 3.546, 12.414], [7.723, 8.983, 11.806], [1.294, 2.977, 16.34], [9.252, 5.818, 6.458], [8.962, 2.128, 6.943], [5.716, 7.446, 11.2], [10.491, 3.028, 15.373], [9.746, 4.379, 5.814], [3.961, 7.389, 9.172], [6.796, 8.162, 7.719], [7.65, 5.815, 6.863], [4.055, 0.388, 8.299], [0.745, 3.134, 7.721], [2.138, 9.645, 9.948], [5.191, 6.603, 22.074], [2.244, 3.74, 18.945], [3.715, 10.362, 19.614], [6.681, 5.59, 19.316], [5.19, 2.719, 23.547], [7.336, 9.86, 18.967], [3.441, 4.015, 23.177], [7.032, 7.526, 15.802], [1.691, 2.719, 23.55], [6.942, 9.266, 23.175], [10.441, 0.236, 21.789], [6.941, 2.765, 21.593], [7.152, 1.563, 14.821], [5.193, 7.971, 23.545], [5.191, 10.411, 23.599], [6.486, 6.656, 17.713], [3.439, 2.764, 21.592], [0.147, 6.207, 15.82], [3.441, 9.265, 23.175], [7.463, 3.732, 18.652], [6.939, 4.015, 23.177], [1.926, 2.108, 18.021], [7.083, 0.977, 17.751], [10.438, 2.113, 18.667], [3.441, 0.237, 21.785], [5.427, 1.093, 20.016], [8.689, 6.601, 22.075], [10.444, 8.015, 21.588], [10.239, 5.442, 17.758], [8.577, 0.782, 19.943], [10.441, 9.263, 23.176], [2.832, 8.734, 16.316], [3.442, 5.488, 21.788], [8.88, 6.659, 15.368], [3.822, 1.358, 18.135], [1.69, 6.601, 22.073], [0.746, 9.69, 15.238], [10.386, 4.485, 14.642], [8.637, 6.278, 19.826], [8.691, 7.97, 23.546], [8.69, 10.412, 23.604], [5.7, 2.357, 18.556], [7.454, 8.992, 17.177], [10.496, 1.729, 14.432], [10.442, 2.763, 21.595], [10.412, 0.213, 19.497], [10.356, 7.096, 19.118], [3.303, 5.299, 19.477], [1.57, 6.456, 19.927], [5.192, 1.352, 22.074], [3.442, 8.014, 21.59], [1.691, 5.161, 23.6], [5.19, 5.161, 23.602], [9.349, 3.647, 18.145], [1.691, 1.351, 22.077], [8.692, 2.72, 23.55], [3.854, 4.808, 15.362], [5.063, 7.746, 15.717], [8.687, 5.161, 23.603], [6.94, 5.487, 21.787], [3.432, 6.187, 17.761], [6.944, 8.016, 21.589], [1.69, 7.969, 23.544], [6.943, 0.239, 21.787], [1.692, 10.41, 23.602], [4.316, 7.916, 17.649], [10.44, 4.015, 23.179], [5.054, 4.141, 19.156], [5.043, 6.518, 19.985], [2.898, 8.834, 18.816], [8.693, 1.352, 22.078], [10.439, 5.487, 21.789], [5.408, 9.245, 18.96], [5.906, 3.622, 13.675], [3.383, 8.089, 14.196], [8.451, 5.27, 13.27], [5.389, 0.022, 16.135], [1.342, 6.854, 14.309], [6.629, 5.294, 15.605], [7.052, 0.206, 15.805], [1.839, 0.881, 19.952], [7.255, 9.327, 14.72], [9.032, 0.24, 16.032], [5.38, 4.176, 15.296], [5.426, 2.922, 16.467], [3.974, 6.19, 13.222]]}, "run_times": ["melt and quench of 2 cells with the learned potential PET-MAD, 64 runs (158 atoms): 2,080 to 5,128 s each on 4 vCPUs (AMD EPYC, Intel Xeon).", "r²SCAN relaxation, 128 runs (158 atoms): 125 to 677 s each on 16 vCPUs (AMD EPYC, Intel Xeon).", "HSE06 single point, 3 runs (158 atoms): 720 to 1,061 s each on 16 vCPUs (AMD EPYC)."]}